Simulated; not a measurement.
{"formula": "V2W5", "space_group": "C2/m", "property": "orbital make-up of the electronic states", "method": {"name": "r²SCAN, with Löwdin's projections of the states", "program": "our DFT code", "known_error": "In our tests on 61 crystals, our DFT code and VASP agreed within 0.05 eV on a centre and 1 point on a share nine times in ten, but another choice of orbitals often changes a share by 10 to 60% of itself, and typically moves a centre by 0.1 eV, or by 0.3 for an early metal's d and 0.7 for a metal's p."}, "notes": ["Our DFT code projects the states on free atoms' orbitals, made orthogonal by Löwdin's method, and our own script averages over energy, so counts and shares are approximate.", "A shell's centre is the mean energy of the middle 80% of its filled states, over all its element's atoms, and its marks are the means around their 10% and 90% points. Its count includes its share of the bonds, so a formally empty shell has one too.", "Energies are from the Fermi level, and states are counted down to −17 eV. A shell may have gaps between its marks, so its centre is a mean and needn't be a level. Weight in a distant band can pull a mark far out, and the centre too.", "Densities of states are of both spins, and are converged to about 5%, except beside narrow peaks and in dips. Those at the Fermi level are averaged over about 0.1 eV, so beside a steep edge they take in its tail.", "The rest of the states lies in shells that aren't named, such as most elements' outer s, or in no orbital, as between the atoms. Most metals' empty p shells aren't projected on, so their neighbours' counts and shares take in part of that weight.", "These states are calculated without spin–orbit coupling, which would split W 5d."], "values": {"filled_shells": {"V 3d": {"electrons_per_atom": 3.9, "centre_eV": -1.77, "lower_mark_eV": -4.1, "upper_mark_eV": -0.5}, "W 5d": {"electrons_per_atom": 5.0, "centre_eV": -2.64, "lower_mark_eV": -4.7, "upper_mark_eV": -0.9}}, "states_at_the_fermi_level_per_eV_per_atom": 0.42, "mean_states_per_eV_per_atom_in_ranges_from_the_fermi_level": {"−1.5 to 0 eV": 1.08, "−0.3 to 0 eV": 0.45, "0 to 0.3 eV": 0.4, "0 to 1.5 eV": 0.53}, "shares_at_the_fermi_level_percent": {"W 5d": 43, "V 3d": 34, "the rest": 22}, "states_at_the_fermi_level_per_eV_per_atom_of_its_element": {"V 3d": 0.51, "W 5d": 0.26}}, "structure": {"cell": {"a": 9.845, "b": 3.115, "c": 6.96, "beta": 98.12}, "sites": [["V", "4i", 0.4292, 0, 0.2866], ["W", "2a", 0, 0, 0], ["W", "4i", 0.1412, 0, 0.4306], ["W", "4i", 0.2851, 0, 0.8559]], "relaxed_in": "r²SCAN", "starting_structure": "a calculated one from the Alexandria database"}, "ground_state": {"method": "r²SCAN", "program": "our DFT code", "energy_above_hull_meV_per_atom": 3, "magnetic_order": "none"}, "notes_on_the_results": {"notes": ["Within 1.5 eV of the Fermi level the density of states, per eV and atom and averaged over about 0.1 eV, is highest (1.62) at −1.20 eV. It stays above half of that from −2.93 to −0.43 eV, which reaches beyond those 1.5 eV. Within 1.5 eV of the Fermi level it is lowest (0.36) at +0.55 eV."]}, "run_times": {"this_property": ["Our DFT code, r²SCAN single point with density of states (7 atoms, 720 k-points, 4,840-point k-mesh for the density of states): 43 s on 16 vCPUs (AMD EPYC)."]}}